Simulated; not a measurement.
{"formula": "BaV2O6·H2O", "space_group": "P2_12_12_1", "property": "relaxed structure and ground state", "method": {"name": "r²SCAN", "program": "dft", "in_general": "The crystal is relaxed with density functional theory in a plane-wave PAW code, using r²SCAN, a meta-GGA functional, with spin. DFT starts from a learned potential's guess (PET-MAD or PET-OMat) where that lies near the starting structure, and from the starting structure too where the guess goes far. A few collinear magnetic orders are tried wherever a moment survives, and the relaxation keeps the starting symmetry unless such an order lowers it. All this is at 0 K, for perfectly ordered crystals, without zero-point energy, spin–orbit coupling, a Hubbard U or long-range dispersion forces."}, "values": {"volume_Å3_per_atom": 13.57, "density_g_per_cm3": 3.6, "formation_energy_eV_per_atom": -2.399, "cohesive_energy_eV_per_atom": 5.39, "band_gap_eV": 3.53, "least_direct_gap_eV": 3.57, "magnetic_order": "none"}, "structure": {"cell": {"a": 7.39, "b": 8.996, "c": 9.797}, "sites": [["Ba", "4a", 0.237, 0.1051, 0.4737], ["V", "4a", 0.0308, 0.7708, 0.6769], ["V", "4a", 0.2215, 0.4971, 0.4918], ["O", "4a", 0.0075, 0.2373, 0.6607], ["O", "4a", 0.0558, 0.5956, 0.5911], ["O", "4a", 0.1023, 0.3818, 0.3954], ["O", "4a", 0.1051, 0.8598, 0.3353], ["O", "4a", 0.1419, 0.6041, 0.0848], ["O", "4a", 0.1573, 0.3734, 0.8896], ["O", "4a", 0.2139, 0.8733, 0.6705], ["H", "4a", 0.0156, 0.8719, 0.2628], ["H", "4a", 0.152, 0.7599, 0.3258]], "relaxed_in": "r²SCAN", "starting_structure": "one from the Crystallography Open Database (Avtamonova et al., Izvestiya Akademii Nauk SSSR, Neorganicheskie Materialy, 1988), to which we added H by geometry", "before_relaxation": {"space_group": "P2_12_12_1", "cell": {"a": 7.412, "b": 9.011, "c": 9.741}, "sites": [["Ba", "4a", 0.2448, 0.0999, 0.4794], ["V", "4a", 0.0343, 0.7667, 0.6771], ["V", "4a", 0.2296, 0.4954, 0.4953], ["O", "4a", 0.0089, 0.2387, 0.6584], ["O", "4a", 0.054, 0.5894, 0.5916], ["O", "4a", 0.118, 0.3785, 0.396], ["O", "4a", 0.125, 0.861, 0.321], ["O", "4a", 0.1341, 0.6052, 0.0925], ["O", "4a", 0.144, 0.3736, 0.8959], ["O", "4a", 0.2213, 0.8639, 0.6709], ["H", "4a", 0.0615, 0.8351, 0.2348], ["H", "4a", 0.1735, 0.7696, 0.3637]]}}, "notes_on_the_results": {"notes": ["Relaxed BaV₂O₆·H₂O: space group P2_12_12_1, 48 atoms in the primitive cell, 13.57 Å³ per atom, 3.60 g/cm³", "Neighbours: Ba has 10 O at 2.76 to 3.04 Å. V1 and V2 have 4 O at 1.64 to 1.80 Å [VO₄ tetrahedron, angles 105 to 113°]. O1, O3, O5 and O7 have 1 V at 1.64 to 1.66 Å and 2 Ba at 2.76 to 3.00 Å. O2 has 2 V at 1.80 Å (139° apart) and 1 Ba at 3.04 Å. O4 has 2 H at 0.97 and 0.98 Å (106° apart) and 1 Ba at 2.77 Å. O6 has 2 V at 1.78 and 1.79 Å (159° apart). H1 and H2 have 1 O at 0.97 to 0.98 Å, and face 1 O at 1.78 to 1.95 Å (O–H···O 143 to 166°). The shortest V–V distance is 3.37 Å and Ba–V 3.53 Å.", "DFT ends in this structure both from the starting structure and from a learned potential's guess.", "Formation energy: −2.399 eV per atom, from bcc Ba (space group Im-3m), bcc V (space group Im-3m), O₂ molecules and H₂ molecules.", "Magnetism: no moments survive from a start with parallel spins.", "Band gap (r²SCAN): 3.53 eV, indirect, from Γ to the zone-boundary point k = (0.5, 0.5, 0). The least direct gap is 3.57 eV, at Γ. Here k is in the reciprocal axes of the conventional cell."]}, "run_times": {"this_calculation": ["The learned potential PET-OMat, first guess at the structure, which DFT may not use (48 atoms): 13 s on 4 vCPUs (Intel Xeon).", "r²SCAN single point, 3 runs (48 atoms): from 24 s to 40 s (both of those: 3×3×3 k-mesh, spin-polarised) on 16 vCPUs, summing to 91 s.", "r²SCAN relaxation, 2 runs (48 atoms): 33 s (3×3×3 k-mesh, 9 steps) and 38 s (12 k-points, 7 steps) on 16 vCPUs (AMD EPYC).", "r²SCAN single point with band energies, 2 runs (48 atoms, 3×3×3 k-mesh): 31 s (bands at 18 k-points) and 56 s (bands at 43 k-points) on 16 vCPUs (AMD EPYC).", "Together these used 67 vCPU-minutes."]}}